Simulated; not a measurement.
{"formula": "La2Pd3AlGe4", "space_group": "P-4m2", "property": "electric field gradients and quadrupole couplings", "method": {"name": "r²SCAN", "program": "our DFT code", "known_error": "In our tests on 74 crystals, 83 quadrupole couplings of various elements lay typically 10% from the measured ones, and within 25% four times in five, though small ones can be far off."}, "notes": ["The gradients are for atoms at rest. Vzz is the tensor's principal value of largest size. A coupling is the size of eQVzz/h, for the isotope's tabulated quadrupole moment Q (Stone, IAEA, INDC(NDS)-0833, 2021). A site's number counts its element's sites in the structure's order."], "caution": "Some of these results are doubtful; see the notes after them.", "structure": {"cell": {"a": 4.287, "c": 10.673}, "sites": [["La", "2g", 0, 0.5, 0.2578], ["Pd", "1a", 0, 0, 0], ["Pd", "2g", 0, 0.5, 0.6261], ["Al", "1b", 0.5, 0.5, 0], ["Ge", "1c", 0.5, 0.5, 0.5], ["Ge", "1d", 0, 0, 0.5], ["Ge", "2g", 0, 0.5, 0.8598]], "relaxed_in": "r²SCAN", "starting_structure": "a calculated one from the Alexandria database"}, "values": {"sites": {"La": {"Vzz_1e21_V_per_m2": 5.95, "asymmetry": 0.3, "isotope": "139La", "quadrupole_coupling_size_MHz": 29.6, "highest_NQR_line_MHz": 6.3}, "Pd1": {"Vzz_1e21_V_per_m2": -4.11, "asymmetry": 0.0, "isotope": "105Pd", "quadrupole_coupling_size_MHz": 65.6, "highest_NQR_line_MHz": 19.7}, "Pd2": {"Vzz_1e21_V_per_m2": -2.49, "asymmetry": 0.18, "isotope": "105Pd", "quadrupole_coupling_size_MHz": 39.7, "highest_NQR_line_MHz": 11.8}, "Al": {"Vzz_1e21_V_per_m2": -1.34, "asymmetry": 0.0, "Vzz_axis": "along c", "isotope": "27Al", "quadrupole_coupling_size_MHz": 4.74, "highest_NQR_line_MHz": 1.42}, "Ge1": {"Vzz_1e21_V_per_m2": -10.3, "asymmetry": 0.0, "isotope": "73Ge", "quadrupole_coupling_size_MHz": 48.9, "highest_NQR_line_MHz": 8.15}, "Ge2": {"Vzz_1e21_V_per_m2": -10.4, "asymmetry": 0.0, "isotope": "73Ge", "quadrupole_coupling_size_MHz": 49.3, "highest_NQR_line_MHz": 8.21}, "Ge3": {"Vzz_1e21_V_per_m2": 1.51, "asymmetry": 0.9, "isotope": "73Ge", "quadrupole_coupling_size_MHz": 7.14, "highest_NQR_line_MHz": 1.11}}}, "ground_state": {"method": "r²SCAN", "program": "our DFT code", "energy_above_hull_meV_per_atom": 50, "magnetic_order": "none"}, "notes_on_the_results": {"notes": ["By Löwdin's projections, Al's p orbital along the axis of Vzz holds 0.73 electrons, and the two across it 0.69 each on average. These counts move charge from anions to cations, so they compare only between sites with like neighbours, and to about 0.03 electron. In our tests an imbalance of under 0.2 electron followed the gradient poorly.", "The gradient at Pd1 and Pd2 is what is left of large parts that cancel. In our repeats of gradients over 0.3 × 10²¹ V/m² that passed our other checks, our DFT code's and VASP's sizes differed by over a quarter at 3 of 36 sites of Pd and 12 of 55 of Pt.", "At La, Pd1, Pd2, Ge1, Ge2 and Ge3, a coarser mesh of k-points may change the gradient by up to a quarter, or by 0.04 × 10²¹ V/m² where it is small.", "Where the asymmetry is near 1, Vzz's sign and axis say little."]}, "run_times": {"this_property": ["Our DFT code, r²SCAN single point with electric field gradients (10 atoms, 1,960 k-points): 25 s on 16 vCPUs (AMD EPYC).", "Our DFT code, r²SCAN single point with electric field gradients (10 atoms, 968 k-points): 47 s on 4 vCPUs (AMD EPYC).", "Our DFT code, r²SCAN single point (10 atoms, 432 k-points): 37 s on 4 vCPUs (AMD EPYC).", "Together these used 12 vCPU-minutes."]}}